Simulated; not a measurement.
{"formula": "Sr3TbRhO6", "space_group": "R-3c", "property": "effective masses", "method": {"name": "r²SCAN without spin–orbit coupling or phonons, as the bare bands' conductivity masses, averaged over each edge's carriers at 300 K", "program": "Our DFT code and BoltzTraP2 26.3.1"}, "notes": ["A carrier's mass is the harmonic mean over directions.", "The distance to the next band is the least at one k-point, among the states within 0.1 eV of the edge.", "Real 4f levels, which are left out, can lie within the gap, and then take the place of a band edge.", "Coordinates of k are in the reciprocal axes of the conventional cell.", "The remaining notes are on the crystal's structure and ground state.", "Tb is calculated as trivalent, with its 4f electrons held in the core, so their moment and levels are left out. Its PAW file is pslibrary's, regenerated with an added f projector that was set by agreement with VASP.", "Tb's filled 4f level can really lie above the anions' bands, and narrow the gap greatly.", "The gap in r²SCAN is usually too narrow, unless a real 4f level lies inside it."], "caution": "Some of these results are doubtful; see the notes after them.", "values": {"electron_mass_mₑ": 4.8, "electron_masses_by_direction_mₑ": {"in the ab plane": 5.8, "along c": 3.6}, "electron_density_of_states_mass_mₑ": 13, "effective_density_of_conduction_states_at_300_K_per_cm3": 1.1e+21, "conduction_bottom_at": "near k = (0.48, 0.05, 0.25)", "distance_to_the_next_conduction_band_eV": 0.0, "hole_mass_mₑ": 4.8, "hole_masses_by_direction_mₑ": {"in the ab plane": 4.6, "along c": 5.2}, "hole_density_of_states_mass_mₑ": 9.0, "effective_density_of_valence_states_at_300_K_per_cm3": 6.8e+20, "valence_top_at": "zone-boundary point k = (0.5, 0.5, 0)", "distance_to_the_next_valence_band_eV": 0.0}, "structure": {"cell": {"a": 9.785, "c": 11.35}, "sites": [["Sr", "18e", 0.3695, 0, 0.25], ["Tb", "6a", 0, 0, 0.25], ["Rh", "6b", 0, 0, 0], ["O", "36f", 0.0226, 0.1796, 0.3884]], "relaxed_in": "r²SCAN", "starting_structure": "a calculated one from the Materials Project"}, "ground_state": {"method": "r²SCAN", "program": "our DFT code", "energy_above_hull_meV_per_atom": 0, "magnetic_order_without_4f_moments": "none"}, "notes_on_the_results": {"notes": ["HSE06 puts the valence top at Γ, so the holes' masses may differ from these."], "on_the_method": {"known_error": "We have no test on bands as narrow as its electrons' and holes', whose masses depend strongly on the functional, and whose real carriers often hop as small polarons."}}, "run_times": {"this_property": ["Our DFT code, r²SCAN single point with band energies, 2 runs (22 atoms, 32 k-points): 11 s (bands at 1 k-point) and 21 s (bands at 28 k-points) on 4 vCPUs (AMD EPYC).", "Our DFT code, r²SCAN single point with band energies, 4 runs (22 atoms, 32 k-points): from 20 s (bands at 180 k-points) to 32 s (bands at 320 k-points) on 16 vCPUs (AMD EPYC), summing to 1.8 min.", "BoltzTraP2, band interpolation and Boltzmann transport (22 atoms, 10 bands, 431 irreducible k-points): 5 s on 4 vCPUs (AMD EPYC).", "Together these used 31 vCPU-minutes."]}}